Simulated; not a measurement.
{"formula": "RuMo2Te4", "space_group": "P1", "property": "electric field gradients and quadrupole couplings", "method": {"name": "r²SCAN+rVV10", "program": "dft", "known_error": "In our tests on 74 crystals, 83 quadrupole couplings of various elements lay typically 10% from the measured ones, and within 25% four times in five, though small ones can be far off."}, "notes": ["The gradients are for atoms at rest. Vzz is the tensor's principal value of largest size. A coupling is the size of eQVzz/h, for the isotope's tabulated quadrupole moment Q (Stone, IAEA, INDC(NDS)-0833, 2021). A site's number counts its element's sites in the structure's order.", "Spin–orbit coupling is left out, which can move the gradients at and beside Te. In our tests it moved some heavy elements' by next to nothing, and Bi's in Bi₂Se₃ by over half.", "The remaining notes are on the crystal's structure and ground state.", "The ground state's two gaps alone don't show whether spin–orbit coupling has inverted the bands.", "With spin–orbit coupling a gap in r²SCAN+rVV10 is usually too narrow, unless the bands are inverted, so it needn't be nearer the real one than the gap without."], "caution": "Some of these results are doubtful; see the notes after them.", "structure": {"cell": {"a": 7.051, "b": 7.095, "c": 7.111, "alpha": 92.85, "beta": 93.66, "gamma": 94.91}, "sites": [["Ru", "1a", 0, 0, 0], ["Ru", "1a", 0.13, 0.6917, 0.1632], ["Mo", "1a", 0.0845, 0.4937, 0.8184], ["Mo", "1a", 0.2976, 0.8293, 0.8626], ["Mo", "1a", 0.7915, 0.653, 0.9496], ["Mo", "1a", 0.9589, 0.7896, 0.6578], ["Te", "1a", 0.1654, 0.1287, 0.6881], ["Te", "1a", 0.2814, 0.6252, 0.522], ["Te", "1a", 0.33, 0.0272, 0.2009], ["Te", "1a", 0.4191, 0.5072, 0.0341], ["Te", "1a", 0.6686, 0.9776, 0.7855], ["Te", "1a", 0.7424, 0.4486, 0.6138], ["Te", "1a", 0.8242, 0.8535, 0.2853], ["Te", "1a", 0.9182, 0.3547, 0.1436]], "relaxed_in": "r²SCAN+rVV10", "starting_structure": "a calculated one from the Materials Project"}, "values": {"sites": {"Ru1": {"Vzz_1e21_V_per_m2": 5.15, "asymmetry": 0.83, "isotope": "101Ru", "quadrupole_coupling_size_MHz": 57.3, "highest_NQR_line_MHz": 15.6}, "Ru2": {"Vzz_1e21_V_per_m2": -5.2, "asymmetry": 0.57, "isotope": "101Ru", "quadrupole_coupling_size_MHz": 57.8, "highest_NQR_line_MHz": 16.4}, "Mo1": {"Vzz_1e21_V_per_m2": -6.27, "asymmetry": 0.65, "Vzz_axis": "at 45° to its shortest bond (to Mo)", "isotope": "95Mo", "quadrupole_coupling_size_MHz": 3.34, "highest_NQR_line_MHz": 0.935}, "Mo2": {"Vzz_1e21_V_per_m2": -7.67, "asymmetry": 0.44, "Vzz_axis": "at 90° to its shortest bond (to Ru)", "isotope": "95Mo", "quadrupole_coupling_size_MHz": 4.08, "highest_NQR_line_MHz": 1.18}, "Mo3": {"Vzz_1e21_V_per_m2": -7.16, "asymmetry": 0.28, "Vzz_axis": "at 34° to its shortest bond (to Mo)", "isotope": "95Mo", "quadrupole_coupling_size_MHz": 3.81, "highest_NQR_line_MHz": 1.12}, "Mo4": {"Vzz_1e21_V_per_m2": 6.94, "asymmetry": 0.57, "Vzz_axis": "at 82° to its shortest bond (to Mo)", "isotope": "95Mo", "quadrupole_coupling_size_MHz": 3.69, "highest_NQR_line_MHz": 1.05}, "Te1": {"Vzz_1e21_V_per_m2": 21.3, "asymmetry": 0.99}, "Te2": {"Vzz_1e21_V_per_m2": 18.9, "asymmetry": 0.39}, "Te3": {"Vzz_1e21_V_per_m2": -24.8, "asymmetry": 0.7}, "Te4": {"Vzz_1e21_V_per_m2": 22.5, "asymmetry": 0.33}, "Te5": {"Vzz_1e21_V_per_m2": 20.1, "asymmetry": 0.47}, "Te6": {"Vzz_1e21_V_per_m2": 5.08, "asymmetry": 0.69}, "Te7": {"Vzz_1e21_V_per_m2": -19.9, "asymmetry": 0.11}, "Te8": {"Vzz_1e21_V_per_m2": 23.5, "asymmetry": 0.3}}}, "ground_state": {"method": "r²SCAN+rVV10", "program": "dft", "energy_above_hull_meV_per_atom": 34, "magnetic_order": "none"}, "notes_on_the_results": {"notes": ["By Löwdin's projections, Mo2's d orbitals hold 5.33 electrons, and dxy + dx²−y² − (dxz + dyz)/2 − dz² is −0.27, with z along the axis of Vzz; Mo3's d orbitals hold 5.33 electrons, and dxy + dx²−y² − (dxz + dyz)/2 − dz² is −0.21, with z along the axis of Vzz; Mo4's d orbitals hold 5.35 electrons, and dxy + dx²−y² − (dxz + dyz)/2 − dz² is +0.19, with z along the axis of Vzz. These counts move charge from anions to cations, so they compare only between sites with like neighbours, and to about 0.03 electron. A positive imbalance makes Vzz more positive, but uneven p orbitals, which aren't counted, often outweigh it.", "Where the asymmetry is near 1, Vzz's sign and axis say little.", "The remaining notes are on the crystal's structure and ground state.", "The crystal lies 34 meV per atom above another structure of this formula, one built by analogy with a form of RuMo₂Se₄, in space group P-1.", "In r²SCAN+rVV10, a gap as narrow as this crystal's is often half the real one, or less."]}, "run_times": {"this_property": ["r²SCAN+rVV10 single point with electric field gradients (14 atoms, 120 k-points): 34 s on 16 vCPUs (AMD EPYC).", "r²SCAN+rVV10 single point (14 atoms, 120 k-points): 64 s on 16 vCPUs (AMD EPYC).", "Together these used 26 vCPU-minutes."]}}